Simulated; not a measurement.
{"formula": "BiTa3(PO4)6", "space_group": "R3", "property": "relaxed structure and formation energy", "method": {"name": "r²SCAN", "program": "our DFT code", "known_error": "On oxides and halides in our tests, it missed measured formation enthalpies by 0.07 eV per atom and volumes by 1% on average. Its competing phases and elements may have used any of our builds. Put on one zero, their energies agreed within 0.13 meV per atom in nine of ten, but about one magnetic run in fifty ended in another state."}, "notes": ["A learned potential took the relaxation's first steps, and DFT finished it. No distortion of lower symmetry was looked for, except any that an order of spins or orbitals brings, so the crystal may be unstable against one.", "The values with spin–orbit coupling rest on a further run, with no atom moved. All the others leave it out. In our tests on six compounds, our DFT code and VASP differed by 0.01 eV per atom on average in the coupling's effect on the formation energy.", "The hull is built from a list of measured and predicted phases of these elements, in the same method. Most of those were relaxed by a learned potential and then loosely by DFT, which in a few left the potential's cell as it was.", "In our tests the cohesive energies of 22 transition metals missed by 0.4 eV per atom on average, and a compound carries its elements' errors in proportion.", "Without spin–orbit coupling, which lowers free atoms of Tl, Pb, Bi and Po, the cohesive energy is too high.", "A label such as Ta1 counts that element's sites, in the structure's order.", "Our list of phases has no other structure of this formula, so none was compared.", "With spin–orbit coupling a gap in r²SCAN is usually too narrow, so it needn't be nearer the real one than the gap without."], "structure": {"cell": {"a": 8.741, "c": 22.483}, "sites": [["Bi", "3a", 0, 0, 0.0001], ["Ta", "3a", 0, 0, 0.2223], ["Ta", "3a", 0, 0, 0.5051], ["Ta", "3a", 0, 0, 0.7221], ["P", "9b", 0.0451, 0.6669, 0.7816], ["P", "9b", 0.0772, 0.3852, 0.2802], ["O", "9b", 0.0201, 0.1874, 0.2745], ["O", "9b", 0.0241, 0.82, 0.4611], ["O", "9b", 0.0597, 0.8491, 0.77], ["O", "9b", 0.0676, 0.834, 0.0629], ["O", "9b", 0.1586, 0.4093, 0.6146], ["O", "9b", 0.158, 0.6873, 0.8374], ["O", "9b", 0.1905, 0.4702, 0.2248], ["O", "9b", 0.1951, 0.4597, 0.3361]], "relaxed_in": "r²SCAN", "before_relaxation": {"source": "a guess, made by putting other elements into another crystal's structure, and relaxing or resizing it with learned potentials", "space_group": "R3", "cell": {"a": 8.762, "c": 22.479}, "sites": [["Bi", "3a", 0, 0, 0], ["Ta", "3a", 0, 0, 0.2224], ["Ta", "3a", 0, 0, 0.5047], ["Ta", "3a", 0, 0, 0.7224], ["P", "9b", 0.0447, 0.6671, 0.7818], ["P", "9b", 0.0793, 0.3856, 0.28], ["O", "9b", 0.0243, 0.1886, 0.2746], ["O", "9b", 0.026, 0.8207, 0.4609], ["O", "9b", 0.0604, 0.8498, 0.7703], ["O", "9b", 0.0675, 0.8324, 0.0628], ["O", "9b", 0.156, 0.4086, 0.6139], ["O", "9b", 0.1573, 0.6859, 0.8374], ["O", "9b", 0.1922, 0.4709, 0.2247], ["O", "9b", 0.1964, 0.4603, 0.3361]]}}, "values": {"formation_energy_eV_per_atom": -2.573, "energy_above_hull_meV_per_atom": 0, "cohesive_energy_eV_per_atom": 5.94, "band_gap_eV": 3.63, "gap_is_direct": true, "least_direct_gap_eV": 3.63, "density_g_per_cm3": 4.43, "volume_Å3_per_atom": 14.59, "magnetic_order": "none", "formation_energy_with_spin_orbit_eV_per_atom": -2.554, "band_gap_with_spin_orbit_eV": 3.52, "least_direct_gap_with_spin_orbit_eV": 3.52, "dimensions_of_bonding": 3, "is_polar": true, "nearest_neighbours_Å": {"P–O": 1.49, "Ta–O": 1.95, "Bi–O": 2.3}, "neighbours": {"Bi": "6 O (3 at 2.30 and 3 at 2.31 Å) [BiO₆ octahedron, angles 86 to 96°]", "Ta1, Ta2 and Ta3": "6 O at 1.95 to 2.00 Å [TaO₆ octahedron, angles 83 to 97°]", "P1 and P2": "4 O at 1.49 to 1.56 Å", "O1, O2, O3, O6, O7 and O8": "1 P at 1.53 to 1.56 Å and 1 Ta at 1.95 to 2.00 Å (P–O–Ta 146 to 159°)", "O4 and O5": "1 P at 1.49 Å and 1 Bi at 2.30 to 2.31 Å (P–O–Bi 141 to 143°)"}, "lowest_mixture_of_other_formulas": [{"formula": "TaO(PO4)", "space_group": "Pnma", "share_of_atoms": 0.618, "formation_energy_eV_per_atom": -2.812, "structure_is_from": "the Materials Project"}, {"formula": "BiP3O9", "space_group": "P2_1/c", "share_of_atoms": 0.382, "formation_energy_eV_per_atom": -2.166, "structure_is_from": "the Materials Project"}], "energy_above_that_mixture_meV_per_atom": -8}, "notes_on_the_results": {"notes": ["Through its 6 O, Bi shares corners with 6 P. Through its 6 O, each Ta shares corners with 6 P. Through its 4 O, each P shares corners with 1 Bi and 3 Ta.", "The formation energy is relative to rhombohedral Bi, bcc Ta, black P (measured enthalpies usually start from red P or else from white P, which lies higher) and O₂ molecules.", "The relaxed crystal is itself among the listed phases, one built by analogy with a form of Ta₃SbP₆O₂₄.", "No moments survive from a start with parallel spins.", "The band gap is direct, at the zone-boundary point k = (0, 0, 1.5). The valence bands are as high at Γ, to within 0.01 eV. Here k is in the reciprocal axes of the conventional cell.", "Without spin–orbit coupling, a wide gap in r²SCAN of an oxide of Bi is typically within about 10% of the measured edge of absorption."]}, "run_times": {"relaxation_and_ground_state": ["The learned potential PET-MAD, first guess at the structure, which DFT may not use (34 atoms): 19 s on 4 vCPUs (AMD EPYC).", "Our DFT code, r²SCAN single point, 2 runs (34 atoms): 15 s (25 k-points, spin-polarised) and 16 s (98 k-points) on 16 vCPUs (AMD EPYC).", "Our DFT code, r²SCAN single point (34 atoms, 16 k-points): 16 s on 4 vCPUs (AMD EPYC).", "Our DFT code, r²SCAN relaxation (34 atoms, 25 k-points, 6 steps): 14 s on 16 vCPUs (AMD EPYC).", "Our DFT code, r²SCAN single point with band energies, 2 runs (34 atoms, 25 k-points): 15 s (bands at 14 k-points) and 31 s (bands at 43 k-points) on 16 vCPUs (AMD EPYC).", "Our DFT code, r²SCAN+SOC single point with band energies, 2 runs (34 atoms, 16 k-points): 31 s (bands at 10 k-points) and 35 s (with a search for the band edges over many further k-points) on 16 vCPUs (AMD EPYC).", "Together these used 44 vCPU-minutes."]}}